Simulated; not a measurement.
{"formula": "InP", "crystal": "InP", "space_group": "F-43m", "property": "how much a point defect lowers the lattice thermal conductivity", "of": {"defect": "Sb on In's site", "site": "4a (0, 0, 0)", "charge": 1, "unpaired_electrons": 1, "guest's_distance_from_that_site_in_r²SCAN_Å": 0.0, "masses_amu": {"Sb": 121.8, "In": 114.8}, "1e20_per_cm3_as_percent_of_the_atoms": 0.26}, "series": ["Defects on In's site in InP, at a charge of +1, as scatterers of heat", "Sb on In's site in InP, at each charge, as a scatterer of heat", "Sb on In's site in different crystals, at a charge of +1, as a scatterer of heat"], "method": {"programs": "VASP 6.6.1 for the forces, phono3py 4.13 for three-phonon scattering and the Boltzmann equation, FourPhonon 1.3 for four-phonon scattering, and our own scripts for the sum over the three lowest branches, isotope scattering (by Tamura's formula), relaxations, force constants and T-matrix", "steps": ["The defect's spin and starting structure were taken from a separate search of ours in VASP, among several structures. By that search's energies in r²SCAN+rVV10, set against HSE06's band edges, this is its stable charge for Fermi levels from 0.72 to 1.15 eV above the valence-band top, in a gap of 1.42 eV.", "It was relaxed in r²SCAN in supercells of 64 and 216 sites, and from r²SCAN's structure in HSE06 and in PBEsol in 64, each at that method's own lattice constants, in a uniform background charge, with its spin held. Since one k-point can distort a defect in the small supercell, r²SCAN relaxed it there with 4 symmetric ones, and the force that one alone then leaves was taken out of the other two methods' relaxations. Its distances and stretching constants are given for the large supercell in r²SCAN, and for the small one in the other two. ", "In each of those, force constants were calculated for the guest and its first neighbours, and for any far-moved or spin-bearing atoms and their neighbours, by moves of ±0.02 Å, with symmetry used for equivalent atoms. In r²SCAN's small supercell that was done for the nearest 17 atoms, out to about the second neighbours, and every method takes the outer ones' part from there. HSE06 and PBEsol take the change from the small supercell to the large one from r²SCAN. Further out, to about 12 Å, the change in the force constants comes from the defect's strain and the pure crystal's third-order constants.", "Each phonon's rate of scattering is the T-matrix's, which holds to all orders for one defect in an endless crystal (after Mingo and others, 2010). It's averaged over the defect's orientations, multiplied by the concentration, and added to the phonon's other rates. A rate that is given for a frequency is a weighted mean over the phonons within about 12% of it, each scaled to it as the fourth power (or within about 20% and as the square, for the pure crystal's). So near a sharp resonance it can be far from the rate at that very frequency. Mass and bonds interfere, so their separate parts don't add up to the whole. A resonance here is a frequency at which one scattering channel's phase shift rises through an odd multiple of π/2, where that channel scatters as strongly as it can. It may be sharp or very broad, and is counted only if the shift goes on by at least 0.1π before it falls back. The shifts are found with the crystal's spectrum smoothed over about 0.2% of its highest frequency, so a resonance that needs a sharper feature of that spectrum, such as a flat band's edge, isn't counted. In 200 tests on coarser grids of frequencies and wavevectors, 96% gave the same result within 3%. In the others the lowest resonance moved by up to 60%, or was found on only one grid.", "The pure crystal was relaxed in each method, at 0 K and with no thermal expansion. HSE06's was relaxed in r²SCAN with the hybrid's change in the forces and stress added, as found in a supercell of 64 atoms.", "Its harmonic force constants come from moving each atom by ±0.02 Å, in r²SCAN in a supercell of 216 atoms. HSE06's and PBEsol's are those, plus the method's own difference from r²SCAN in 64 atoms. Each supercell has one k-point, away from Γ, and a cutoff of 420 eV. The host's In has its d shell in the PAW core. The dipoles' long-range part has VASP's Born charges in PBEsol, and the electronic permittivity in r²SCAN from our DFT code. It's multiplied by 1.01 in HSE06 and 0.87 in PBEsol, as fitted to their distant force constants.", "Its third- and fourth-order constants were fitted to the forces in small, randomly shaken supercells, in r²SCAN and in PBEsol. HSE06 has no fit of its own. It takes r²SCAN's, with the third order multiplied by 1.04, the ratio of the two methods' cubic forces in one shaken supercell.", "The conductivity is the lattice's alone, with three-phonon, four-phonon and natural isotope scattering, and is a mean over directions unless one is named. Relaxation times were summed over a mesh of 29,791 wavevectors, except in the three lowest branches, which our own script summed over 6,000 distinct ones that crowd towards Γ. There the three- and four-phonon rates are interpolated, with the three-phonon ones near Γ calculated on meshes two and four times as fine. For longer waves than were calculated, both are taken to fall as the square of the frequency. What the full solution of the Boltzmann equation adds to the relaxation times' result was taken from a mesh of 9,261 wavevectors, and the tunnelling between branches was added."], "known_error": "This method missed our pass mark against measurements at 300 K. For 11 impurities that give few free carriers, r²SCAN's added thermal resistivity is typically off by a factor of 1.6, either way, where the mark was 1.5. The worst three are off by 2.5 to 3, and the conductivity itself typically by 22%. Of 21 pairs of their samples that differ clearly, 15 are in the right order. A twelfth impurity gave no result. It's much worse for dopants that give free carriers. For five in Si, 3C-SiC and GaN, the measured added resistivity is typically four times r²SCAN's, and can be far more, probably because the carriers' own scattering is left out. So these values aren't those of a crystal with that many free carriers. The change in the force constants is cut off beyond the nearest atoms, in every method alike. Against r²SCAN's own forces for a frozen sound wave, on ten dopants, that put the bonds' part of the scattering off by about 10% in the middle of the acoustic band, and by a typical factor of 1.5 (2.7 at worst) at the lowest frequencies tested, either way. Against published calculations of 12 defects, r²SCAN's added resistivity is within 40% for nine. For three shallow dopants it's about two to four times smaller than theirs, which we haven't explained."}, "results": {"r²SCAN": {"mean_conductivity_at_300_K_without_free_carriers_W_per_m_K": {"pure": 63.4, "1e17 per cm³": 62.3, "1e18 per cm³": 55.4, "1e19 per cm³": 38.7, "1e20 per cm³": 20.5, "1e21 per cm³": 6.99}, "defects_per_cm3_that_lower_it_by": {"a tenth": 7.1e+17, "half": 2.4e+19}, "with_1e20_defects_per_cm3": {"fall_at_300_K_percent": 68, "added_thermal_resistivity_at_300_K_m_K_per_kW": 33, "conductivity_at_300_K_with_part_of_the_scattering_W_per_m_K": {"the change of mass alone": 62.4, "the change of the bonds alone": 20.5}, "other_conductivities_W_per_m_K": {"at 200 K": {"pure": 114, "with_defects": 27.7}, "at 400 K": {"pure": 41.8, "with_defects": 16.3}, "at 600 K": {"pure": 23.1, "with_defects": 11.4}, "with boundaries that limit free paths to 20 nm, at 300 K": {"pure": 5.05, "with_defects": 3.79}, "with boundaries that limit free paths to 100 nm, at 300 K": {"pure": 14.2, "with_defects": 7.83}, "with boundaries that limit free paths to 1000 nm, at 300 K": {"pure": 36.9, "with_defects": 13.2}}, "below_which_half_of_the_heat_is_carried_by_relaxation_times_at_300_K": {"frequency_THz": {"pure": 1.5}, "free_path_nm": {"pure": 620}}, "mean_scattering_rates_of_phonons_at_300_K_per_ns": {"0.5 THz": {"by_the_defects": 0.44, "by_their_mass_alone": 0.00019, "by_their_bonds_alone": 0.44, "in_the_pure_crystal": 1.2}, "1 THz": {"by_the_defects": 16, "by_their_mass_alone": 0.0046, "by_their_bonds_alone": 16, "in_the_pure_crystal": 5.0}, "1.5 THz": {"by_the_defects": 120, "by_their_mass_alone": 0.06, "by_their_bonds_alone": 120, "in_the_pure_crystal": 5.9}, "2 THz": {"by_the_defects": 41, "by_their_mass_alone": 0.44, "by_their_bonds_alone": 41, "in_the_pure_crystal": 20}}}, "lowest_resonance": "none up to 3.3 THz, below which over 90% of the pure crystal's heat is carried", "the_guest's_neighbours": [{"to": "4 P", "distance_Å": 2.63, "stretching_constant_eV_per_Å2": 4.0}], "In's_neighbours_in_the_pure_crystal": [{"to": "4 P", "distance_Å": 2.58, "stretching_constant_eV_per_Å2": 5.6}], "principal_stiffnesses_against_moving_that_atom_alone_eV_per_Å2": {"Sb": [8.8, 8.8, 8.8], "In in the pure crystal": [9.1, 9.1, 9.1]}}, "HSE06": {"mean_conductivity_at_300_K_without_free_carriers_W_per_m_K": {"pure": 70.2, "1e17 per cm³": 68.6, "1e18 per cm³": 60.1, "1e19 per cm³": 41.4, "1e20 per cm³": 21.7, "1e21 per cm³": 7.09}, "defects_per_cm3_that_lower_it_by": {"a tenth": 5.9e+17, "half": 2.1e+19}, "with_1e20_defects_per_cm3": {"fall_at_300_K_percent": 69, "added_thermal_resistivity_at_300_K_m_K_per_kW": 32, "conductivity_at_300_K_with_part_of_the_scattering_W_per_m_K": {"the change of mass alone": 69.1, "the change of the bonds alone": 21.7}, "other_conductivities_W_per_m_K": {"at 200 K": {"pure": 124, "with_defects": 29.0}, "at 400 K": {"pure": 46.4, "with_defects": 17.4}, "at 600 K": {"pure": 26.5, "with_defects": 12.3}, "with boundaries that limit free paths to 20 nm, at 300 K": {"pure": 5.17, "with_defects": 3.85}, "with boundaries that limit free paths to 100 nm, at 300 K": {"pure": 14.8, "with_defects": 8.06}, "with boundaries that limit free paths to 1000 nm, at 300 K": {"pure": 39.8, "with_defects": 13.8}}, "below_which_half_of_the_heat_is_carried_by_relaxation_times_at_300_K": {"frequency_THz": {"pure": 1.6}, "free_path_nm": {"pure": 690}}, "mean_scattering_rates_of_phonons_at_300_K_per_ns": {"0.5 THz": {"by_the_defects": 0.42, "by_their_mass_alone": 0.00017, "by_their_bonds_alone": 0.42, "in_the_pure_crystal": 1.1}, "1 THz": {"by_the_defects": 14, "by_their_mass_alone": 0.0039, "by_their_bonds_alone": 14, "in_the_pure_crystal": 4.9}, "1.5 THz": {"by_the_defects": 140, "by_their_mass_alone": 0.044, "by_their_bonds_alone": 130, "in_the_pure_crystal": 4.6}, "2 THz": {"by_the_defects": 49, "by_their_mass_alone": 0.38, "by_their_bonds_alone": 49, "in_the_pure_crystal": 17}}}, "lowest_resonance": "none up to 3.5 THz, below which over 90% of the pure crystal's heat is carried", "the_guest's_neighbours": [{"to": "4 P", "distance_Å": 2.61, "stretching_constant_eV_per_Å2": 4.5}], "In's_neighbours_in_the_pure_crystal": [{"to": "4 P", "distance_Å": 2.56, "stretching_constant_eV_per_Å2": 5.8}], "principal_stiffnesses_against_moving_that_atom_alone_eV_per_Å2": {"Sb": [9.6, 9.6, 9.6], "In in the pure crystal": [9.4, 9.4, 9.4]}}, "PBEsol": {"mean_conductivity_at_300_K_without_free_carriers_W_per_m_K": {"pure": 52.4, "1e17 per cm³": 52.1, "1e18 per cm³": 49.3, "1e19 per cm³": 37.6, "1e20 per cm³": 21.1, "1e21 per cm³": 8.57}, "defects_per_cm3_that_lower_it_by": {"a tenth": 1.9e+18, "half": 4.8e+19}, "with_1e20_defects_per_cm3": {"fall_at_300_K_percent": 60, "added_thermal_resistivity_at_300_K_m_K_per_kW": 28, "conductivity_at_300_K_with_part_of_the_scattering_W_per_m_K": {"the change of mass alone": 51.6, "the change of the bonds alone": 21.1}, "other_conductivities_W_per_m_K": {"at 200 K": {"pure": 97.6, "with_defects": 29.6}, "at 400 K": {"pure": 34.2, "with_defects": 16.4}, "at 600 K": {"pure": 18.5, "with_defects": 11.1}, "with boundaries that limit free paths to 20 nm, at 300 K": {"pure": 4.65, "with_defects": 3.67}, "with boundaries that limit free paths to 100 nm, at 300 K": {"pure": 12.4, "with_defects": 7.6}, "with boundaries that limit free paths to 1000 nm, at 300 K": {"pure": 30.6, "with_defects": 13.2}}, "below_which_half_of_the_heat_is_carried_by_relaxation_times_at_300_K": {"frequency_THz": {"pure": 1.4}, "free_path_nm": {"pure": 630}}, "mean_scattering_rates_of_phonons_at_300_K_per_ns": {"0.5 THz": {"by_the_defects": 0.23, "by_their_mass_alone": 0.00023, "by_their_bonds_alone": 0.23, "in_the_pure_crystal": 1.5}, "1 THz": {"by_the_defects": 7.3, "by_their_mass_alone": 0.0059, "by_their_bonds_alone": 7.3, "in_the_pure_crystal": 4.5}, "1.5 THz": {"by_the_defects": 73, "by_their_mass_alone": 0.098, "by_their_bonds_alone": 71, "in_the_pure_crystal": 9.6}, "2 THz": {"by_the_defects": 29, "by_their_mass_alone": 0.43, "by_their_bonds_alone": 29, "in_the_pure_crystal": 27}}}, "lowest_resonance": "none up to 2.9 THz, below which over 90% of the pure crystal's heat is carried", "the_guest's_neighbours": [{"to": "4 P", "distance_Å": 2.61, "stretching_constant_eV_per_Å2": 4.5}], "In's_neighbours_in_the_pure_crystal": [{"to": "4 P", "distance_Å": 2.57, "stretching_constant_eV_per_Å2": 5.6}], "principal_stiffnesses_against_moving_that_atom_alone_eV_per_Å2": {"Sb": [8.9, 8.9, 8.9], "In in the pure crystal": [8.9, 8.9, 8.9]}}}, "agreement": "At 300 K, 1e20 of these defects per cm³ lower the mean conductivity by 68% in r²SCAN, 69% in HSE06 and 60% in PBEsol. So the methods agree closely on the added resistivity, whose largest value is 1.16 times the smallest. Beside that of the In that it replaces, the guest's mean stiffness is 3% lower in r²SCAN, 2% higher in HSE06 and 1% higher in PBEsol. In every method the change of the bonds alone scatters more than that of mass. None of them has a resonance in the range that was searched.", "structure": {"host": {"cell_in_Å": {"r²SCAN": {"a": 5.947}, "HSE06": {"a": 5.922}, "PBEsol": {"a": 5.932}}, "sites_in_r²SCAN": [["In", "4a", 0.0, 0.0, 0.0], ["P", "4c", 0.25, 0.25, 0.25]], "starting_structure": "a measured one from the Crystallography Open Database"}, "the_guest's_place_in_r²SCAN_as_fractions_of_the_cell": [0.0, 0.0, 0.0], "nearby_atoms_in_r²SCAN_in_Å_from_the_guest_with_x_along_a_and_y_in_the_plane_of_a_and_b": [["Sb", 0.0, 0.0, 0.0], ["P", 1.52, 1.52, 1.52], ["P", -1.52, -1.52, 1.52], ["P", -1.52, 1.52, -1.52], ["P", 1.52, -1.52, -1.52], ["In", 3.0, 3.0, -0.03], ["In", -3.0, -3.0, -0.03], ["In", -3.0, -0.03, -3.0], ["In", 0.03, 3.0, -3.0], ["In", 3.0, -0.03, 3.0], ["In", 0.03, -3.0, 3.0], ["In", 3.0, -3.0, 0.03], ["In", -0.03, -3.0, -3.0], ["In", 3.0, 0.03, -3.0], ["In", -3.0, 3.0, 0.03], ["In", -3.0, 0.03, 3.0], ["In", -0.03, 3.0, 3.0]]}, "notes": {"on all the methods": ["These values are for this defect alone, spread at random, with no clusters or precipitates. The higher concentrations may be far more than the crystal can dissolve.", "A charged defect comes with free carriers or with other defects that balance its charge, and their own scattering is left out, as is any heat that carriers conduct. For a shallow dopant, the free carriers can scatter more than the dopant does.", "The charge's pull on the ions is included only within the supercell. In 16 tests in r²SCAN, carrying it on to 11 Å by Coulomb's law typically raised the added resistivity by about 10% (from −4 to +21%), so it's probably a little low here, unless other charges screen that pull. The rates at the lowest frequencies typically rose by half, and at most nearly threefold, while some others fell. In 56 more tests it moved the lowest resonance by over 10% in about a tenth, and at most by a factor of two.", "Scattering by the defect's spin, or by its hopping between equivalent distortions, is left out.", "Spin–orbit coupling is left out.", "In r²SCAN, the added resistivity at 1e20 per cm³ changes by 2.2% without the finest mesh of wavevectors, by relaxation times, and by 5.2% if the second neighbours' own force constants come from the strain alone.", "In the small supercell, one k-point leaves a force of up to 0.15 eV/Å in r²SCAN on the structure that was relaxed with several. So the defect feels its periodic images strongly there, and the other methods' differences from r²SCAN are less sure.", "The pure crystal's own force constants and scattering rates were calculated once beforehand, in 161 core-hours, which the runs below leave out.", "VASP prints its BRMIX warning once in a charged cell's first, rough run, since that starts from neutral atoms' density. That one is harmless."], "on r²SCAN": ["Left free, it lost some of the symmetry of r²SCAN's structure in the small supercell, but gained only 1 meV by that. The single k-point lacks that symmetry too and is the likely cause, so it was relaxed again with the symmetry held, and that is the structure used."], "on HSE06": ["Force constants that should be equal differ from their mean by up to 0.32 eV/Å², or 3.1% of a host atom's stiffness, so they are rough.", "Left free, it lost some of the symmetry of r²SCAN's structure in the small supercell, but gained under 1 meV by that. The single k-point lacks that symmetry too and is the likely cause, so it was relaxed again with the symmetry held, and that is the structure used."], "on PBEsol": ["Left free, it lost some of the symmetry of r²SCAN's structure in the small supercell, but gained under 1 meV by that. The single k-point lacks that symmetry too and is the likely cause, so it was relaxed again with the symmetry held, and that is the structure used."]}, "run_times": ["r²SCAN relaxation in VASP, 3 runs (64 to 216 atoms): 1,289 to 2,547 s each on 32 vCPUs (AMD EPYC).", "r²SCAN relaxation in VASP (64 atoms): 94 s on 16 vCPUs (Intel Xeon).", "r²SCAN force constants in VASP (64 atoms): 906 s on 16 vCPUs (Intel Xeon).", "the change in the force constants, and the supercell's stability, 8 runs: 2 s each on 4 vCPUs (AMD EPYC).", "r²SCAN force constants in VASP, 2 runs (216 atoms): 2,281 to 2,871 s each on 32 vCPUs (AMD EPYC, Intel Xeon).", "the change in the force constants, matched between the supercells, 3 runs: 2 s each on 4 vCPUs (AMD EPYC).", "the T-matrix, and the Boltzmann equation in phono3py, 3 runs: 275 to 399 s each on 16 vCPUs (AMD EPYC, Intel Xeon).", "the scattering's phase shifts, for any resonances, 3 runs: 82 to 120 s each on 16 vCPUs (AMD EPYC, Intel Xeon).", "HSE06 relaxation in VASP, 2 runs (64 atoms): 752 to 857 s each on 32 vCPUs (AMD EPYC).", "HSE06 single point, with the orbitals' phases, in VASP (64 atoms): 202 s on 32 vCPUs (Intel Xeon).", "HSE06 force constants in VASP (64 atoms): 2,078 s on 32 vCPUs (AMD EPYC).", "PBEsol relaxation in VASP, 2 runs (64 atoms): 97 to 300 s each on 16 vCPUs (AMD EPYC, Intel Xeon).", "PBEsol force constants in VASP (64 atoms): 389 s on 16 vCPUs (Intel Xeon)."]}